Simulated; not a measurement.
{"formula": "CaZn2In2", "space_group": "I4/mmm", "property": "relaxed structure and formation energy", "method": {"name": "r²SCAN", "program": "dft", "known_error": "On alloys and other crystals with few anions or none in our tests, it missed measured formation enthalpies by 0.05 eV per atom and volumes by 1.5% on average. Its competing phases and elements may have used any of our builds. Put on one zero, their energies agreed within 0.13 meV per atom in nine of ten, but about one magnetic run in fifty ended in another state."}, "notes": ["A learned potential took the relaxation's first steps, and DFT finished it. No distortion of lower symmetry was looked for, except any that an order of spins or orbitals brings, so the crystal may be unstable against one.", "The hull is built from a list of measured and predicted phases of these elements, in the same method. Most of those were relaxed by a learned potential and then loosely by DFT, which in a few left the potential's cell as it was.", "The states at the Fermi level are averaged over about 0.1 eV.", "The formation energy is relative to fcc Ca, hcp Zn and tetragonal In.", "Our list of phases has no other structure of this formula, so none was compared."], "structure": {"cell": {"a": 4.361, "c": 11.723}, "sites": [["Ca", "2a", 0, 0, 0], ["Zn", "4e", 0, 0, 0.3979], ["In", "4d", 0, 0.5, 0.25]], "relaxed_in": "r²SCAN", "before_relaxation": {"source": "a calculated one from the Open Quantum Materials Database", "space_group": "I4/mmm", "cell": {"a": 4.425, "c": 11.797}, "sites": [["Ca", "2a", 0, 0, 0], ["Zn", "4e", 0, 0, 0.3974], ["In", "4d", 0, 0.5, 0.25]]}}, "values": {"formation_energy_eV_per_atom": -0.341, "energy_above_hull_meV_per_atom": 43, "cohesive_energy_eV_per_atom": 2.31, "band_gap_eV": 0.0, "states_at_fermi_level_per_eV_per_atom": 0.36, "unenhanced_sommerfeld_coefficient_mJ_per_K2_per_mol_of_atoms": 0.84, "density_g_per_cm3": 5.97, "volume_Å3_per_atom": 22.3, "magnetic_order": "none", "dimensions_of_bonding": 3, "is_polar": false, "nearest_neighbours_Å": {"Zn–Zn": 2.39, "Zn–In": 2.79, "Ca–Zn": 3.31}, "neighbours": {"Ca": "8 Zn at 3.31 Å and 8 In at 3.65 Å", "Zn": "1 Zn at 2.39 Å, 4 In at 2.79 Å and 4 Ca at 3.31 Å", "In": "4 Zn at 2.79 Å, 4 In at 3.08 Å and 4 Ca at 3.65 Å [distorted cuboctahedron]"}, "lowest_mixture_of_other_formulas": [{"formula": "CaIn2", "space_group": "P6_3/mmc", "share_of_atoms": 0.506, "formation_energy_eV_per_atom": -0.594, "structure_is_from": "the Materials Project"}, {"formula": "Ca4Zn51", "space_group": "R-3", "share_of_atoms": 0.431, "formation_energy_eV_per_atom": -0.196, "structure_is_from": "the Materials Project"}, {"formula": "In", "share_of_atoms": 0.063}], "energy_above_that_mixture_meV_per_atom": 43}, "notes_on_the_results": {"notes": ["The relaxed crystal is itself among the listed phases, one built by analogy with a form of CaZn₂Al₂.", "No lower state came from starting with parallel spins."]}, "run_times": {"relaxation_and_ground_state": ["The learned potential PET-MAD, first guess at the structure, which DFT may not use (5 atoms): 13 s on 4 vCPUs (AMD EPYC).", "r²SCAN single point, 5 runs (5 atoms): from 4 s (100 k-points, spin-polarised) to 8 s (864 k-points) on 4 vCPUs (Intel Xeon), summing to 30 s.", "r²SCAN relaxation (5 atoms, 400 k-points, 4 steps): 13 s on 4 vCPUs (Intel Xeon).", "r²SCAN relaxation (5 atoms, 864 k-points, 6 steps): 32 s on 16 vCPUs (Intel Xeon).", "r²SCAN single point with band energies (5 atoms, 400 k-points, bands at 184 k-points): 17 s on 4 vCPUs (Intel Xeon).", "Together these used 13 vCPU-minutes."]}}